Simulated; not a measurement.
{"formula": "Co3(AsO4)2", "space_group": "P2_1/c", "property": "orbital make-up of the electronic states", "method": {"name": "r²SCAN+U (U = 2.3 eV on Co), with Löwdin's projections of the states", "program": "our DFT code", "known_error": "In our tests on eleven compounds of Cr to Ni, VASP's U, which acts on other orbitals than our DFT code's, gave the d states 1 to 9 points more of the valence edge, in one made the lowest empty state another band's, and moved the d states' centre up by up to 0.4 eV and the anion's p down by up to 0.6 in the five where those were compared, while another choice of orbitals often changes a share by 10 to 60% of itself."}, "notes": ["Our DFT code projects the states on free atoms' orbitals, made orthogonal by Löwdin's method, and our own script averages over energy, so counts and shares are approximate.", "A shell's centre is the mean energy of the middle 80% of its filled states, over all its element's atoms, and its marks are the means around their 10% and 90% points. Its count includes its share of the bonds, so a formally empty shell has one too.", "What a shell has below the lowest energy that is counted, as in the 2s bands of N, O and F, is left out, so its count can be short.", "Energies are from the valence-band top, and states are counted down to −12 eV, or −17 for As 4s. A shell may have gaps between its marks, so its centre is a mean and needn't be a level. Weight in a distant band can pull a mark far out, and the centre too.", "The U lowers the filled states of the shell that it acts on and raises the empty ones, so these figures depend on its size.", "The shares of the highest filled and the lowest empty state are means over any states that are degenerate with them. Those within 0.3 eV can differ, since a flatter band nearby can outweigh that state.", "The remaining notes are on the crystal's structure and ground state.", "In our tests on oxides, the gap in r²SCAN with a U missed measured ones by 0.5 eV on average, and was about as often too wide as too narrow.", "r²SCAN+U can choose the wrong magnetic order, or give one to a crystal that really has none."], "caution": "Some of these results are doubtful; see the notes after them.", "values": {"filled_shells": {"Co 3d": {"electrons_per_atom": 7.2, "centre_eV": -2.63, "lower_mark_eV": -5.3, "upper_mark_eV": -0.4}, "As 4s": {"electrons_per_atom": 0.5, "centre_eV": -9.59, "lower_mark_eV": -9.9, "upper_mark_eV": -6.8}, "As 4p": {"electrons_per_atom": 1.2, "centre_eV": -5.77, "lower_mark_eV": -6.9, "upper_mark_eV": -2.8}, "O 2p": {"electrons_per_atom": 5.1, "centre_eV": -3.55, "lower_mark_eV": -7.0, "upper_mark_eV": -1.1}}, "shares_within_0.3_eV_of_the_valence_band_top_percent": {"Co 3d": 59, "O 2p": 38, "As 4p": 1, "the rest": 2}, "shares_within_0.3_eV_of_the_conduction_band_bottom_percent": {"As 4s": 19, "O 2p": 14, "Co 3d": 7, "As 4p": 1, "the rest": 59}, "shares_of_the_highest_filled_state_percent": {"Co 3d": 55, "O 2p": 43, "the rest": 2}, "shares_of_the_lowest_empty_state_percent": {"As 4s": 19, "O 2p": 11, "Co 3d": 4, "As 4p": 1, "the rest": 65}}, "structure": {"cell": {"a": 6.479, "b": 8.526, "c": 11.186, "beta": 90.78}, "sites": [["Co", "4e", 0.1091, 0.1687, 0.0554], ["Co", "4e", 0.2416, 0.6682, 0.6402], ["Co", "4e", 0.389, 0.0553, 0.6244], ["As", "4e", 0.1027, 0.0452, 0.3559], ["As", "4e", 0.3916, 0.5854, 0.3661], ["O", "4e", 0.0369, 0.2309, 0.3958], ["O", "4e", 0.076, 0.0961, 0.6172], ["O", "4e", 0.1374, 0.0398, 0.2064], ["O", "4e", 0.1989, 0.5699, 0.4698], ["O", "4e", 0.2953, 0.6417, 0.2322], ["O", "4e", 0.3253, 0.5024, 0.9289], ["O", "4e", 0.4279, 0.211, 0.0784], ["O", "4e", 0.4721, 0.095, 0.8264]], "relaxed_in": "r²SCAN+U (U = 2.3 eV on Co)", "starting_structure": "a calculated one from the Materials Project"}, "ground_state": {"method": "r²SCAN+U", "program": "our DFT code", "energy_above_hull_meV_per_atom": 10, "magnetic_order": "antiferromagnetic"}, "notes_on_the_results": {"notes": ["The rest of the states lies in shells that aren't named, such as most elements' outer s, or in no orbital, as between the atoms. At the conduction-band bottom it is so large that the named shells are a poor description. Most metals' empty p shells aren't projected on, so their neighbours' counts and shares take in part of that weight.", "The remaining notes are on the crystal's structure and ground state.", "The crystal lies 10 meV per atom above another structure of this formula, one from the Materials Project in space group P2_1/c too but with its atoms arranged differently.", "The electrons with a U may settle in several states, and this is the lowest that a search found in this cell."]}, "run_times": {"this_property": ["Our DFT code, r²SCAN+U single point with density of states (52 atoms, 36 k-points, 315-point k-mesh for the density of states, spin-polarised): 17 min on 16 vCPUs (AMD EPYC)."]}}